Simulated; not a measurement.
{"formula": "Y6GeS4", "space_group": "Cmcm", "property": "relaxed structure and formation energy", "method": {"name": "r²SCAN", "program": "dft", "known_error": "On compounds other than oxides and halides in our tests, it missed measured formation enthalpies by 0.06 eV per atom and volumes by 1.6% on average. Its competing phases and elements may have used any of our builds. Put on one zero, their energies agreed within 0.13 meV per atom in nine of ten, but about one magnetic run in fifty ended in another state."}, "notes": ["A learned potential took the relaxation's first steps, and DFT finished it. No distortion of lower symmetry was looked for, except any that an order of spins or orbitals brings, so the crystal may be unstable against one.", "The hull is built from a list of measured and predicted phases of these elements, in the same method. Most of those were relaxed by a learned potential and then loosely by DFT, which in a few left the potential's cell as it was.", "In our tests the cohesive energies of 22 transition metals missed by 0.4 eV per atom on average, and a compound carries its elements' errors in proportion.", "The states at the Fermi level are averaged over about 0.1 eV.", "A label such as Y1 counts that element's sites, in the structure's order.", "The formation energy is relative to hcp Y (ferromagnetic in r²SCAN, unlike the real metal; the moments lower that metal by about 40 meV per Y atom), diamond Ge and orthorhombic S₈.", "Our list of phases has no other structure of this formula, so none was compared."], "structure": {"cell": {"a": 3.957, "b": 12.801, "c": 19.808}, "sites": [["Y", "4a", 0, 0, 0], ["Y", "4c", 0, 0.1698, 0.25], ["Y", "8f", 0, 0.2723, 0.5854], ["Y", "8f", 0, 0.4513, 0.165], ["Ge", "4c", 0, 0.8345, 0.25], ["S", "8f", 0, 0.0905, 0.124], ["S", "8f", 0, 0.3621, 0.0402]], "relaxed_in": "r²SCAN", "before_relaxation": {"source": "a calculated one from the Alexandria database", "space_group": "Cmcm", "cell": {"a": 3.966, "b": 12.821, "c": 19.856}, "sites": [["Y", "4a", 0, 0, 0], ["Y", "4c", 0, 0.1704, 0.25], ["Y", "8f", 0, 0.2728, 0.5856], ["Y", "8f", 0, 0.4509, 0.1645], ["Ge", "4c", 0, 0.8349, 0.25], ["S", "8f", 0, 0.0902, 0.1245], ["S", "8f", 0, 0.362, 0.0401]]}}, "values": {"formation_energy_eV_per_atom": -1.872, "energy_above_hull_meV_per_atom": 24, "cohesive_energy_eV_per_atom": 5.55, "band_gap_eV": 0.0, "states_at_fermi_level_per_eV_per_atom": 0.44, "unenhanced_sommerfeld_coefficient_mJ_per_K2_per_mol_of_atoms": 1.04, "density_g_per_cm3": 4.86, "volume_Å3_per_atom": 22.8, "magnetic_order": "none", "dimensions_of_bonding": 3, "is_polar": false, "nearest_neighbours_Å": {"Y–S": 2.69, "Y–Ge": 2.89}, "neighbours": {"Y1": "6 S (2 at 2.72 and 4 at 2.77 Å) [YS₆ octahedron]", "Y2": "2 S at 2.69 Å and 2 Ge at 2.89 Å [YS₂Ge₂, with angles of 86, 106 and 136°]", "Y3": "5 S (1 at 2.74, 2 at 2.75 and 2 at 2.77 Å) and 1 Ge at 3.53 Å [YS₅ square pyramid]", "Y4": "3 S (1 at 2.72 and 2 at 2.78 Å), 2 Ge at 3.00 Å and 1 Y at 3.37 Å", "Ge": "8 Y (2 at 2.89, 4 at 3.00 and 2 at 3.53 Å)", "S1 and S2": "6 Y at 2.69 to 2.78 Å"}, "shortest_distances_of_other_pairs_Å": {"Ge–Ge": 3.96}, "lowest_mixture_of_other_formulas": [{"formula": "Y4GeS3", "space_group": "I4/mmm", "share_of_atoms": 0.727, "formation_energy_eV_per_atom": -2.038, "structure_is_by_analogy": true}, {"formula": "Y6S5", "space_group": "C2/m", "share_of_atoms": 0.2, "formation_energy_eV_per_atom": -2.068, "structure_is_from": "Alexandria"}, {"formula": "Y", "share_of_atoms": 0.073}], "energy_above_that_mixture_meV_per_atom": 24}, "notes_on_the_results": {"notes": ["Through its 2 to 6 S, each Y shares edges with 0 to 12 Y, and corners with 6 to 10 Y (Y–S–Y 88 to 180°). That count leaves out Ge.", "No lower state came from starting with parallel or opposed spins. The first, coarse run had moments, which died in the relaxation."]}, "run_times": {"relaxation_and_ground_state": ["The learned potential PET-MAD, first guess at the structure, which DFT may not use (22 atoms): 10 s on 4 vCPUs (Intel Xeon).", "r²SCAN single point (22 atoms, 24 k-points, spin-polarised): 33 s on 4 vCPUs (AMD EPYC).", "r²SCAN single point, 13 runs: from 8 s (22 atoms, 96 k-points, light settings) to 61 s (44 atoms, 48 k-points, spin-polarised, light settings) on 16 vCPUs (AMD EPYC), summing to 5.6 min.", "r²SCAN relaxation, 2 runs (22 atoms, 80 k-points, spin-polarised, 8 steps): 70 to 84 s each on 16 vCPUs (AMD EPYC).", "r²SCAN single point with band energies (22 atoms, 90 k-points, bands at 112 k-points): 31 s on 16 vCPUs (AMD EPYC).", "Together these used 2.4 vCPU-hours."]}}